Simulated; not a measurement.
{"formula": "Cd3Te2Se", "space_group": "Cc", "property": "point defect", "of": {"defect": "N on Se's site"}, "method": {"name": "HSE06 supercell at one k-point, with the atoms held where r²SCAN+rVV10 left them after a search in PBEsol, and corrected for its size", "program": "VASP 6.6.1, with our DFT code for the band gap and the permittivities, and pydefect 0.10.1 for the correction"}, "notes": ["Charges from +1 to −1 were calculated, in a supercell of 48 atoms whose images lie 11.9 Å apart. There, at one mean-value k-point, away from Γ, VASP relaxed ten defect structures with PBEsol, and then, with r²SCAN+rVV10, the best at each charge that the defect held. A relaxation stops, often at its first step in the second functional, once it is predicted to gain under 4 meV more in the first or 8 meV in the second, and that gain is counted. One that runs out of steps may have up to 50 meV left. The size correction (after Kumagai and Oba) uses a static permittivity of 10.4.", "Only the nearest neighbours are listed, so longer bonds may be left out.", "A shallow level's depth isn't the hybrid's own, since the model takes its mass and permittivity from the study in r²SCAN.", "The remaining notes are on the crystal's structure and ground state.", "Without spin–orbit coupling, a narrow gap in r²SCAN+rVV10 of a compound of Sb, Te, Hg or Tl can be too wide as well as too narrow.", "With spin–orbit coupling a gap in r²SCAN+rVV10 is usually too narrow, so it needn't be nearer the real one than the gap without."], "caution": "Some of these results are doubtful; see the notes after them.", "structure": {"cell": {"a": 7.808, "b": 13.531, "c": 7.801, "beta": 109.37}, "sites": [["Cd", "4a", 0, 0.0756, 0], ["Cd", "4a", 0.0038, 0.2404, 0.5182], ["Cd", "4a", 0.0236, 0.4164, 0.0196], ["Te", "4a", 0.3831, 0.0846, 0.1373], ["Te", "4a", 0.3844, 0.2533, 0.6368], ["Se", "4a", 0.3839, 0.42, 0.138]], "relaxed_in": "r²SCAN+rVV10", "starting_structure": "a calculated one from the Alexandria database"}, "values": {"host_band_gap_eV": 1.47, "stable_charges": [0, -1], "transition_levels": [{"charges": "0/-1", "above_valence_band_eV": 0.05, "below_conduction_band_eV": 1.42, "kind": "shallow acceptor"}]}, "ground_state": {"method": "r²SCAN+rVV10", "program": "our DFT code", "energy_above_hull_meV_per_atom": 7, "magnetic_order": "none"}, "notes_on_the_results": {"notes": ["VASP then ran HSE06 on two of the defect's structures and on the perfect cell, with the atoms held. Those are the states that were stable in r²SCAN or might become so, and the hybrid hasn't tested any other charge. The valence-band top is the perfect cell's highest level, moved by r²SCAN's step from its k-point to the true top, and the gap of 1.5 eV is HSE06's by our DFT code. These values leave out spin–orbit coupling, which narrows the ground state's gap by 0.21 eV.", "As the Fermi level rises through the gap, the defect's charge goes from 0 to −1. (0/−1) is shallow: no deeper state of its hole was found, and a hydrogen-like model with a calculated band mass of 0.42 free-electron masses binds it by roughly 0.053 eV. No positive state was found to be stable in the gap.", "Counting from the valence-band top, the study from r²SCAN+rVV10's energies, in the same gap, has (0/−1) shallow, about 0.053 eV from the valence-band top by a hydrogen-like model.", "At a charge of −1, it has 4 Cd at 2.18 Å, where Se had 4 Cd at 2.66 Å.", "In HSE06 some of the charge is in a band at a charge of 0, so that state is left out.", "These further numbers aren't settled. A state at a charge of 0 isn't counted, since some of the charge is in a band. If it is counted, then by HSE06's own states, at 0 and −1, (0/−1) lies 0.19 eV above the valence-band top. The energy of so spread a hole depends on the cell. At its one k-point, the perfect crystal's highest filled level lies 0.08 eV below the valence-band top, and the hole gains up to 0.08 eV by exchange with itself."], "on_the_method": {"known_error": "Only two deep acceptors' levels were checked, which were 0.06 and 0.13 eV deeper than measured."}}, "run_times": {"this_property": ["Our DFT code, r²SCAN single point, 2 runs (12 atoms): 49 s (3×3×3 k-mesh) and 52 s (108 k-points) on 4 vCPUs.", "Our DFT code, r²SCAN single point with band energies, 2 runs (12 atoms, 3×3×3 k-mesh): 15 s (bands at 5 k-points) and 65 s (bands at 80 k-points) on 4 vCPUs.", "Our DFT code, HSE06 single point (12 atoms, 36 k-points): 3.1 min on 16 vCPUs (AMD EPYC).", "Our DFT code, r²SCAN single point with band energies (12 atoms, 60 k-points, bands at 4 k-points): 60 s on 4 vCPUs (Intel Xeon Platinum 8259CL).", "Our DFT code, r²SCAN DFPT Γ-point phonons, permittivity and Born charges with their ground state (12 atoms, 4×4×4 k-mesh, 6×6×6 k-mesh for the density and further k-points of its own for the field's response): 17 s on one H100 GPU.", "pydefect, finite-size charge corrections, 10 runs: 2 to 3 s each on 4 vCPUs, summing to 21 s.", "Its runs, timed or not, include those on the perfect crystal, and the semilocal search for the defect's structures."]}}